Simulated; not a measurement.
{"fragment": "C2", "formula": "C2", "face": "Ru(10-11)", "about": "Part of a network of reactions for the thermal atomic layer deposition of Ru on itself. The slab was cut from the crystal at rev-vdW-DF2's lattice (a = 2.711, c = 4.276 Å), and is 6.5 Å thick, with its lowest 50% of atoms held. In rev-vdW-DF2 its surface energy is 10% above that of the lowest face that was tried, (0001). In rev-vdW-DF2's tests of this slab with Cl, CO and an adatom, a finer k-mesh than the energies' moved an energy of adsorption by up to 0.02 eV (1.0%), a wider cell (where the site was the same) by 0.008 eV (0.4%), and more held layers by 0.09 eV (4.8%), where the percentages are of those energies' mean size.", "method": "Plane-wave PAW DFT. rev-vdW-DF2 made the structures and vibrations, from starts that learned potentials proposed, and r²SCAN+rVV10, optB88-vdW and RPBE are single points on those structures. optB88-vdW is close kin to rev-vdW-DF2, so their agreement shows little, and RPBE has no dispersion, so it binds large fragments too weakly. A star marks what is adsorbed. Each fragment is alone in its cell on a clean face, where a film that grows is crowded and rough. Energies are electronic, with no zero-point energy unless they say so. The slab is Ru56, with its lowest 28 atoms held, in a cell of 0.93 nm² by 20 Å, with a dipole correction. Its k-mesh is 2×2 shifted for structures and 3×3 for energies, which are extrapolated from a Gaussian smearing of 0.2 eV. Each energy had a search for lower electronic states. rev-vdW-DF2's also tested for a magnet, and the other methods have spin only where it found one. Free molecules and solids were relaxed in rev-vdW-DF2 too, in cells and meshes of their own, and each method has one cutoff for them and the slab. Atoms count as bonded within 1.22 times the sum of their covalent radii plus 0.1 Å, and hollows of different stacking aren't told apart. Wavenumbers are with the slab held still, so by the reduced mass the stretch of a bond to one of its atoms is too low, by up to about half where that atom is much the lighter.", "search": "The learned potential PET-MAD relaxed 40 starts, which were made by docking it at random sites. It then tried 16 changes to the lowest. Another learned potential relaxed 48 more starts. DFT relaxed 3 of the proposed structures.", "known_errors": ["Against 9 binding energies of H, O and small molecules on Ru, Rh and Ir, derived from measurements, the mean absolute error was 0.33 eV (29% of the mean size) in rev-vdW-DF2, 0.49 (43%) in r²SCAN+rVV10, 0.33 (29%) in optB88-vdW and 0.29 (25%) in RPBE. In rev-vdW-DF2, all of them were too strong. RPBE's error is mostly that of NH₃ and two alkanes, which it binds too weakly or not at all. In rev-vdW-DF2, 7 differences between them of over 0.2 eV (0.61 on average) were 25% off, and 100% had the right sign. So rev-vdW-DF2 missed our pass mark (0.2 eV and 25%, with differences under 50% off and 85% right in sign). Trends between faces are barely tested. No measured case had a halogen, a precursor or a large ligand, or was on Mo or a compound.", "No measured case had B, Si, P, a bare cluster or a C–C scission, and the error in an energy of formation grows with each atom.", "A random 75 early fragments were searched again, about three times as hard and from another seed. In rev-vdW-DF2 that found a state over 0.1 eV lower (3% of a mean formation energy) in 6 of them, by at most 0.8 eV. The larger ones among them had had about 50 to 65 starts on PET-MAD, where later ones have 112."], "formation_energy_eV": {"reaction": "2 CH4(g) → C2* + 4 H2(g)", "rev-vdW-DF2": 2.58, "r²SCAN+rVV10": 2.75, "optB88-vdW": 2.73, "RPBE": 3.27, "range": "0.69 eV, 24% of their mean size (0.17 eV without RPBE)", "signs": "agree"}, "formation_energy_per_atom_eV": {"rev-vdW-DF2": 1.29, "r²SCAN+rVV10": 1.38, "optB88-vdW": 1.37, "RPBE": 1.63}, "in_rev-vdW-DF2": {"bonded": "C to 4 Ru; C to 3 Ru", "bonds_to_the_slab_Å": {"C1–Ru(s)": [2.17, 2.19, 2.19, 2.2], "C2–Ru(s)": [2.04, 2.04, 2.13]}, "own_bonds_Å": {"C1–C2": 1.4}, "bader_charge_e": -1.0, "bader_charges_e": {"C1": -0.52, "C2": -0.48}, "work_function_eV": {"clean": 5.2, "with_it": 5.29}, "d_band_centre_of_the_bonded_atoms_when_clean_eV": -1.38, "largest_move_of_a_slab_atom_Å": 0.17, "wavenumbers_cm-1": "280 347 356 452 496 1103", "poses_and_their_eV_above_it_on_the_structures_mesh": [["C to 4 Ru; C to 3 Ru", 0.0], ["C to 3 Ru (×2)", 0.16], ["C to 4 Ru; C to 2 Ru", 0.22]], "structure_Å": "C1 0.00 0.00 0.85; C2 1.39 0.01 1.07; Ru(s) 1.12 1.53 -0.26; Ru(s) 1.13 -1.52 -0.26; Ru(s) -1.53 1.35 0.06; Ru(s) -1.52 -1.34 0.07; Ru(s) 3.29 0.01 0.10"}, "run_times": ["a search for a fragment's poses with the learned potential PET-MAD (58 atoms): 70 s on 16 vCPUs (Intel Xeon).", "relaxations with a learned potential, and not DFT (58 atoms): 4 s on one shared H100.", "rev-vdW-DF2 relaxation of a slab, 4 runs (56 to 58 atoms): 27 to 87 s each on 16 vCPUs (AMD EPYC, Intel Xeon).", "rev-vdW-DF2 single point on a slab, with a search for lower electronic states, 3 runs (56 to 58 atoms): 19 to 235 s each on 16 vCPUs (AMD EPYC, Intel Xeon).", "r²SCAN+rVV10 single point on a slab, with a search for lower electronic states, 2 runs (56 to 58 atoms): 122 to 151 s each on 16 vCPUs (AMD EPYC, Intel Xeon).", "optB88-vdW single point on a slab, with a search for lower electronic states, 2 runs (56 to 58 atoms): 26 to 31 s each on 16 vCPUs (AMD EPYC).", "RPBE single point on a slab, with a search for lower electronic states, 2 runs (56 to 58 atoms): 19 to 82 s each on 16 vCPUs (AMD EPYC, Intel Xeon).", "rev-vdW-DF2 force constants of an adsorbate by finite differences in the DFT code (58 atoms): 221 s on 16 vCPUs (Intel Xeon)."]}